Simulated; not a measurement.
{"material": "amorphous SiO₂/largely crystalline HfO₂ with an oxide layer of 75% P and 25% Pa", "family": "dipole layers between amorphous silica and largely crystalline hafnia", "design": {"dopant": "P", "codopant": "Pa", "share": 25}, "added_cations_1e14_per_cm2": {"P": 5.44, "Pa": 1.81}, "method": "Learned potentials made this structure. NEP89 quenched the two films, and PET-MAD relaxed them, and then, with every mass set to 25 u, melted the middle of the stack at 5000 K, held it at 3200 K for 4.5 ps, cooled it to 1400 K in 9 ps and then to 100 K, and relaxed it. r²SCAN at 500 eV (PAW, Γ point, dipole correction) then relaxed it for up to 12 steps, towards 0.12 eV/Å. Atoms tagged 0 stayed where the potentials put them, and those tagged 2 moved as one body. The undoped stacks' and crystalline oxides' values were calculated beforehand in the DFT code, with the same PAW files. A threshold shift is the vacuum step of a blank, which is the same stack with a layer of HfO₂, less this stack's. In trials with P alone, no chain of bonds joined the silica to the hafnia in 3 of 16 cells. The shift of such a cell is that of two separate faces with the oxide between them, and not of a bonded gate stack.", "check_against_measurements": "This method missed its check: for six elements, differences between mean shifts were 0.32 V off, where 0.25 was allowed and predicting no change gives 0.44. That supports a large change's direction, and not its size. The other quantities are unchecked. No measured shift was compared for P. No measured shift was compared for Pa.", "limits": "There is no silicon channel, gate metal or fixed charge, and the layer was put at the interface by hand. The potentials have no explicit long-range electrostatics. PET-MAD's energies favour large dipoles more than r²SCAN's do, so it probably exaggerates differences between layers. The slab's free faces can set its gap. The melt's height is fixed by an assumed volume for each oxide, which the added thickness mostly repeats.", "note": "This is one small glass. Its step scatters from glass to glass by 0.6 to 1.2 V, depending on the layer, so only the mean of many is a prediction. A state's shares are as the DFT code divides it among the atoms, and another division would give other shares.", "zero_of_the_shifts": "The blank only adds HfO₂ to HfO₂, which should shift nothing, yet its vacuum step lies 0.26 ± 0.05 V from that of the stack with no layer, for an unknown cause. So the zero of these shifts is unsure by about that much, and those from the blank were mostly more negative than the measured ones.", "threshold_shift_of_all_cells_V": {"mean": -0.594, "standard_error": 0.094, "cells": 126, "mean_from_the_stack_with_no_layer": -0.326}, "r2SCAN": {"vacuum_step_hafnia_less_silica_eV": -2.37, "slab_gap_eV": 2.658, "highest_filled_state_shares": {"Si": 0.02, "O": 0.94, "Hf": 0.02, "Pa": 0.02, "P": 0.0}, "lowest_empty_state_shares": {"Si": 0.0, "O": 0.11, "Hf": 0.02, "Pa": 0.87, "P": 0.0}, "threshold_shift_V": 0.504, "largest_force_left_eV_per_angstrom": 0.099, "dopants": {"P": {"effective_coordination_number": 3.85, "oxygen_bond_angstrom": 1.536, "share_of_its_oxygens_on_Si": 0.1, "share_of_its_oxygens_on_Hf": 0.57}, "Pa": {"effective_coordination_number": 5.12, "oxygen_bond_angstrom": 2.142, "share_of_its_oxygens_on_Si": 0.33, "share_of_its_oxygens_on_Hf": 0.58}}, "Si_O_Si_bridges": 44, "oxygens_on_one_Si": 8, "O_O_bonds": 0}, "structure_from_the_learned_potentials": {"cell_angstrom": [10.5, 10.5, 30.0], "elements": "Si O O O O Si O Si O O O O O O O O Si O O O O Si Si O Si Si Si Si O O O O O O O O O Si O O O Si Si O O O Si O Si Si Si Si O O Si O O O O O O O Si Si O O Si Si O Si O O O O O O O Hf O O O O O O Hf Hf Hf Hf Hf Hf Hf O O Hf Hf Hf Hf Hf Hf Hf Hf Hf Hf O O O O O Hf O O O Hf O O Hf O O O O O O O O O O O O O Hf O O Hf O O O O O Hf O O O O O Pa O O O O O P O P P O O O Pa O O O O O O O O O O P P P O", "tags": "0000011001100101111111111000100010000001101111100111010010010100111111102211121211121211122221211111122122122111212211122212221222112222111221121111111111111111111111111111", "positions_angstrom": [[9.438, 1.567, 7.208], [3.667, 6.087, 7.368], [10.252, 8.343, 5.588], [7.912, 2.169, 7.361], [0.241, 3.894, 8.489], [1.513, 9.158, 15.961], [4.368, 5.856, 14.136], [0.986, 3.529, 7.116], [6.335, 0.138, 7.123], [7.368, 6.174, 10.997], [4.901, 1.007, 11.505], [3.45, 8.221, 8.891], [4.907, 9.695, 5.231], [0.142, 1.264, 13.203], [9.073, 8.654, 8.087], [1.193, 1.712, 10.88], [0.542, 6.761, 11.375], [6.849, 2.637, 11.152], [1.666, 7.379, 12.338], [2.468, 0.436, 20.209], [2.859, 9.488, 16.797], [5.766, 6.251, 10.984], [6.298, 3.708, 12.219], [5.313, 4.771, 11.46], [10.217, 4.959, 9.543], [6.342, 1.71, 7.478], [2.511, 9.424, 8.301], [1.383, 8.343, 5.791], [1.945, 10.071, 12.286], [2.467, 2.821, 7.238], [5.47, 8.047, 7.171], [5.261, 2.635, 6.662], [7.677, 4.355, 12.793], [9.355, 0.16, 6.427], [1.267, 4.969, 6.442], [10.402, 2.577, 6.352], [9.43, 6.233, 8.828], [3.481, 10.419, 5.643], [10.253, 1.352, 8.602], [1.685, 10.244, 9.375], [5.286, 6.596, 9.48], [2.72, 5.62, 6.121], [4.442, 1.63, 12.942], [9.162, 4.31, 10.589], [5.698, 1.843, 8.973], [2.146, 8.73, 14.531], [1.526, 1.154, 12.375], [7.583, 8.795, 5.842], [6.082, 9.27, 6.307], [6.119, 1.384, 10.461], [1.388, 8.791, 13.112], [9.313, 7.77, 9.397], [2.229, 6.995, 5.357], [9.769, 10.453, 10.676], [9.071, 9.065, 6.498], [2.196, 9.582, 5.072], [5.169, 7.264, 12.196], [1.453, 8.596, 7.397], [3.56, 4.339, 5.454], [8.198, 8.393, 10.408], [3.37, 10.364, 7.283], [0.168, 7.922, 10.291], [4.518, 7.212, 8.18], [3.714, 2.834, 6.141], [4.811, 0.696, 14.272], [0.985, 5.507, 10.432], [8.286, 9.888, 11.038], [8.503, 5.279, 11.738], [2.859, 1.903, 12.943], [0.455, 0.679, 9.872], [7.138, 0.18, 10.209], [3.457, 1.497, 5.212], [0.285, 9.84, 22.901], [3.789, 2.066, 23.109], [2.353, 2.685, 17.303], [2.89, 4.368, 15.438], [5.217, 1.882, 16.515], [7.288, 0.594, 24.49], [5.581, 8.975, 21.32], [7.284, 9.84, 22.903], [3.568, 6.63, 16.4], [5.539, 4.493, 20.997], [2.214, 3.346, 21.259], [5.536, 7.001, 24.921], [7.454, 5.246, 20.823], [3.787, 0.592, 24.489], [5.81, 0.597, 18.327], [7.5, 9.619, 20.824], [4.514, 8.484, 16.608], [2.036, 8.431, 23.386], [9.037, 3.184, 23.405], [9.035, 4.558, 24.875], [2.038, 1.744, 24.925], [2.469, 2.366, 19.394], [5.536, 8.431, 23.385], [0.245, 4.132, 20.866], [9.589, 9.195, 17.335], [8.762, 1.878, 19.376], [3.754, 9.111, 20.49], [0.225, 7.29, 20.364], [3.57, 5.349, 20.864], [7.286, 5.85, 24.5], [3.786, 5.851, 24.499], [4.468, 1.913, 19.06], [9.036, 7.0, 24.921], [5.535, 9.805, 24.852], [9.446, 5.794, 20.862], [2.034, 4.558, 24.874], [5.537, 3.183, 23.406], [6.84, 0.862, 20.06], [4.538, 9.562, 18.698], [0.405, 1.95, 19.957], [0.286, 5.85, 24.499], [7.197, 9.266, 18.737], [3.784, 4.591, 22.92], [0.287, 0.594, 24.489], [9.177, 8.437, 21.31], [5.818, 10.126, 16.33], [9.086, 0.489, 20.908], [0.285, 4.592, 22.919], [5.536, 4.559, 24.874], [7.287, 4.593, 22.919], [1.78, 8.608, 21.244], [0.286, 2.069, 23.11], [9.039, 9.803, 24.854], [2.035, 7.0, 24.919], [0.132, 6.212, 18.539], [3.786, 7.314, 23.104], [0.285, 7.314, 23.102], [9.036, 8.43, 23.386], [7.186, 1.323, 14.962], [7.085, 2.371, 18.168], [2.038, 3.183, 23.405], [9.037, 1.743, 24.927], [7.286, 7.314, 23.103], [7.288, 2.068, 23.111], [3.687, 4.387, 19.108], [1.552, 5.869, 20.975], [0.523, 10.393, 20.741], [5.539, 1.743, 24.928], [2.037, 9.806, 24.854], [3.861, 7.15, 20.204], [0.154, 9.08, 19.273], [3.782, 9.839, 22.901], [9.237, 0.118, 14.311], [5.228, 4.757, 16.237], [0.595, 8.06, 16.685], [0.401, 10.377, 15.94], [6.838, 6.623, 14.011], [9.514, 3.87, 18.423], [7.146, 7.695, 18.512], [8.463, 7.432, 17.822], [5.474, 7.063, 13.746], [4.034, 5.426, 15.603], [9.723, 6.241, 12.224], [9.205, 0.575, 18.05], [7.978, 10.095, 12.596], [5.547, 3.81, 18.278], [10.325, 8.962, 13.436], [8.428, 9.379, 15.7], [1.287, 4.16, 19.062], [8.822, 3.383, 21.179], [5.906, 7.34, 17.707], [0.783, 4.638, 16.685], [7.174, 4.86, 18.934], [4.944, 8.224, 14.595], [1.035, 2.701, 15.102], [5.307, 2.969, 13.265], [0.211, 4.759, 18.128], [1.747, 3.44, 16.12], [5.818, 0.954, 15.442], [7.111, 7.191, 19.99]]}, "structure_after_r2SCAN": {"cell_angstrom": [10.5, 10.5, 30.0], "elements": "Si O O O O Si O Si O O O O O O O O Si O O O O Si Si O Si Si Si Si O O O O O O O O O Si O O O Si Si O O O Si O Si Si Si Si O O Si O O O O O O O Si Si O O Si Si O Si O O O O O O O Hf O O O O O O Hf Hf Hf Hf Hf Hf Hf O O Hf Hf Hf Hf Hf Hf Hf Hf Hf Hf O O O O O Hf O O O Hf O O Hf O O O O O O O O O O O O O Hf O O Hf O O O O O Hf O O O O O Pa O O O O O P O P P O O O Pa O O O O O O O O O O P P P O", "tags": "0000011001100101111111111000100010000001101111100111010010010100111111102211121211121211122221211111122122122111212211122212221222112222111221121111111111111111111111111111", "positions_angstrom": [[9.438, 1.567, 7.208], [3.667, 6.087, 7.368], [10.252, 8.343, 5.588], [7.912, 2.169, 7.361], [0.241, 3.894, 8.489], [1.95, 9.211, 15.858], [4.713, 5.969, 14.056], [0.986, 3.529, 7.116], [6.335, 0.138, 7.123], [7.464, 6.138, 10.916], [5.043, 0.988, 11.536], [3.45, 8.221, 8.891], [4.907, 9.695, 5.231], [0.359, 1.286, 13.259], [9.073, 8.654, 8.087], [1.281, 1.738, 10.869], [0.63, 6.778, 11.314], [6.916, 2.69, 11.12], [1.787, 7.377, 12.25], [3.013, 0.684, 20.228], [3.343, 9.566, 16.611], [5.869, 6.281, 10.937], [6.378, 3.756, 12.197], [5.382, 4.837, 11.487], [10.249, 4.97, 9.532], [6.342, 1.71, 7.478], [2.511, 9.424, 8.301], [1.383, 8.343, 5.791], [2.088, 10.071, 12.206], [2.467, 2.821, 7.238], [5.47, 8.047, 7.171], [5.261, 2.635, 6.662], [7.752, 4.393, 12.795], [9.355, 0.16, 6.427], [1.267, 4.969, 6.442], [10.402, 2.577, 6.352], [9.43, 6.233, 8.828], [3.481, 10.419, 5.643], [10.253, 1.352, 8.602], [1.71, 10.264, 9.372], [5.328, 6.604, 9.458], [2.72, 5.62, 6.121], [4.59, 1.635, 12.953], [9.254, 4.299, 10.619], [5.735, 1.817, 8.99], [2.444, 8.689, 14.41], [1.68, 1.153, 12.338], [7.583, 8.795, 5.842], [6.082, 9.27, 6.307], [6.22, 1.401, 10.462], [1.586, 8.779, 13.047], [9.357, 7.774, 9.385], [2.229, 6.995, 5.357], [9.868, 10.475, 10.727], [9.071, 9.065, 6.498], [2.196, 9.582, 5.072], [5.39, 7.378, 12.133], [1.453, 8.596, 7.397], [3.56, 4.339, 5.454], [8.286, 8.4, 10.447], [3.37, 10.364, 7.283], [0.243, 7.935, 10.233], [4.518, 7.212, 8.18], [3.714, 2.834, 6.141], [5.03, 0.717, 14.285], [1.046, 5.522, 10.374], [8.394, 9.89, 11.072], [8.593, 5.3, 11.732], [3.007, 1.874, 12.955], [0.503, 0.716, 9.866], [7.265, 0.215, 10.261], [3.457, 1.497, 5.212], [0.824, 10.215, 22.969], [4.328, 2.441, 23.177], [2.859, 2.924, 17.323], [3.25, 4.483, 15.344], [5.585, 1.949, 16.456], [7.827, 0.969, 24.558], [6.112, 9.285, 21.349], [7.823, 10.215, 22.971], [4.029, 6.686, 16.385], [6.061, 4.664, 21.299], [2.783, 3.639, 21.306], [6.075, 7.376, 24.989], [7.965, 5.354, 20.869], [4.326, 0.968, 24.556], [6.325, 0.654, 18.278], [8.038, 9.988, 20.902], [4.971, 8.535, 16.588], [2.575, 8.806, 23.454], [9.576, 3.56, 23.473], [9.574, 4.934, 24.942], [2.577, 2.119, 24.993], [3.041, 2.605, 19.433], [6.076, 8.806, 23.453], [0.792, 4.413, 20.912], [10.167, 9.37, 17.395], [9.28, 2.15, 19.333], [4.285, 9.307, 20.512], [0.756, 7.542, 20.49], [4.146, 5.51, 20.893], [7.825, 6.226, 24.568], [4.325, 6.226, 24.567], [5.024, 2.034, 18.972], [9.575, 7.375, 24.988], [6.074, 10.18, 24.92], [9.95, 6.068, 20.935], [2.573, 4.934, 24.942], [6.076, 3.558, 23.474], [7.388, 1.136, 19.984], [4.983, 9.687, 18.671], [0.972, 2.24, 19.983], [0.825, 6.225, 24.566], [7.643, 9.414, 18.869], [4.323, 4.966, 22.988], [0.826, 0.969, 24.556], [9.687, 8.779, 21.36], [6.225, 10.198, 16.278], [9.624, 0.83, 20.928], [0.824, 4.967, 22.987], [6.075, 4.934, 24.942], [7.826, 4.968, 22.987], [2.313, 8.911, 21.319], [0.826, 2.444, 23.178], [9.578, 10.178, 24.921], [2.574, 7.375, 24.987], [0.726, 6.488, 18.646], [4.326, 7.689, 23.172], [0.824, 7.689, 23.17], [9.576, 8.805, 23.454], [7.45, 1.357, 14.8], [7.61, 2.402, 17.932], [2.577, 3.558, 23.473], [9.576, 2.118, 24.995], [7.825, 7.689, 23.17], [7.827, 2.444, 23.179], [4.395, 4.468, 19.173], [2.106, 6.136, 21.044], [1.051, 10.673, 20.754], [6.078, 2.118, 24.996], [2.576, 10.181, 24.922], [4.402, 7.348, 20.278], [0.711, 9.294, 19.33], [4.321, 10.214, 22.968], [9.464, 0.099, 14.286], [5.626, 4.801, 16.079], [1.107, 8.157, 16.73], [0.822, 10.414, 15.848], [7.177, 6.786, 13.857], [10.109, 4.179, 18.581], [7.648, 7.846, 18.587], [9.004, 7.638, 17.958], [5.792, 7.191, 13.651], [4.418, 5.51, 15.506], [9.813, 6.28, 12.182], [9.831, 0.775, 18.151], [8.153, 10.053, 12.654], [6.072, 3.806, 18.026], [10.545, 8.974, 13.47], [8.825, 9.577, 15.92], [1.923, 4.456, 19.11], [9.362, 3.656, 21.244], [6.463, 7.501, 17.692], [1.29, 4.892, 16.752], [7.574, 4.727, 19.045], [5.296, 8.322, 14.56], [1.32, 2.849, 15.255], [5.419, 2.996, 13.262], [0.812, 5.05, 18.219], [2.146, 3.618, 16.158], [6.117, 0.996, 15.367], [7.551, 7.216, 19.994]]}, "run_times": ["melt and quench of 2 cells with the learned potential PET-MAD, 64 runs (172 atoms): 2,131 to 17,304 s each on 4 vCPUs (AMD EPYC, Intel Xeon).", "r²SCAN relaxation, 128 runs (172 atoms): 285 to 2,963 s each on 16 vCPUs (AMD EPYC, Intel Xeon).", "HSE06 single point, 4 runs (172 atoms): 396 to 627 s each on 16 vCPUs (AMD EPYC)."]}